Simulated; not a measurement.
{"formula": "LiBr", "space_group": "Fm-3m", "property": "relaxed structure and ground state", "method": {"name": "optB88-vdW", "program": "VASP 6.6.1", "in_general": "The crystal is relaxed with density functional theory in VASP, a plane-wave PAW code, using optB88-vdW, a nonlocal van der Waals functional, with spin. DFT starts from a learned potential's guess (PET-MAD or PET-OMat) where that lies near the starting structure, and from the starting structure too where the guess goes far. A few collinear magnetic orders are tried wherever a moment survives, and the relaxation keeps the starting symmetry unless such an order lowers it. All this is at 0 K, for perfectly ordered crystals, without zero-point energy, spin–orbit coupling or a Hubbard U. VASP gives the energies, forces and stresses, and our own optimiser moves the atoms and the cell, with the stress corrected for the finite cutoff."}, "structure": {"cell": {"a": 5.471}, "sites": [["Li", "4a", 0, 0, 0], ["Br", "4b", 0.5, 0.5, 0.5]], "relaxed_in": "optB88-vdW", "starting_structure": "a measured one from the Crystallography Open Database", "before_relaxation": {"space_group": "Fm-3m", "cell": {"a": 5.501}, "sites": [["Li", "4a", 0, 0, 0], ["Br", "4b", 0.5, 0.5, 0.5]]}}, "values": {"volume_Å3_per_atom": 20.47, "density_g_per_cm3": 3.52, "formation_energy_eV_per_atom": -1.652, "band_gap_eV": 5.03, "least_direct_gap_eV": 5.03, "magnetic_order": "none"}, "measured": ["Measured at an unlisted temperature: a = 5.501 Å (Wyckoff, Crystal Structures, volume 1, 1963; COD 9008664). The relaxed volume is 1.6% smaller."], "notes_on_the_results": {"notes": ["Relaxed LiBr: space group Fm-3m, 2 atoms in the primitive cell, 20.47 Å³ per atom, 3.52 g/cm³", "Neighbours: Li has 6 Br at 2.74 Å [LiBr₆ octahedron]. Br has 6 Li at 2.74 Å. The shortest Li–Li distance is 3.87 Å.", "Formation energy: −1.652 eV per atom, from bcc Li (space group Im-3m) and solid Br₂ (space group Cmce).", "Magnetism: no moments survive from a start with parallel spins.", "Band gap (optB88-vdW): 5.03 eV, direct, at Γ. The valence bands are as high at a point near k = (0.18, 0.18, 0), to within 0.01 eV. Here k is in the reciprocal axes of the conventional cell."]}, "run_times": {"this_calculation": ["VASP, optB88-vdW single point, 2 runs (2 atoms): 7 s (5×5×5 k-mesh, spin-polarised, light settings) and 8 s (8×8×8 k-mesh) on 16 vCPUs (AMD EPYC).", "The learned potential PET-OMat, finite-difference Hessian to precondition DFT's relaxation (2 atoms): 9 s on 4 vCPUs (AMD EPYC).", "VASP, optB88-vdW relaxation (2 atoms, 5×5×5 k-mesh, 3 steps): 20 s on 16 vCPUs (Intel Xeon).", "VASP, optB88-vdW single point with band energies (2 atoms, 6×6×6 k-mesh, bands at 77 k-points): 16 s on 16 vCPUs (AMD EPYC).", "Together these used 14 vCPU-minutes."]}}